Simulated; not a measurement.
{"formula": "Ti5CrCo6", "space_group": "Cmmm", "property": "magnetic ground state among collinear orders", "method": {"name": "r²SCAN", "program": "dft", "known_error": "On metals of V to Ni other than oxides and halides in our tests, it told rightly whether a magnet has a net moment or is an antiferromagnet in 82 of 96, made strong magnets' net moments 14% too large on average, and gave moments to 13 of 22 that have no magnetic order. Its competing phases and elements may have used any of our builds. Put on one zero, their energies agreed within 0.13 meV per atom in nine of ten, but about one magnetic run in fifty ended in another state."}, "notes": ["The moments are spins alone, and a site's is that within a sphere whose radius is about 0.4 of its atom's shortest bond.", "A label such as Ti1 counts that element's sites, in the structure's order.", "The polarisation is averaged over about 0.1 eV.", "Moments that are too large can reverse the polarisation's sign, as they do in iron.", "In our tests r²SCAN made most magnetic metals' net moments too large, a few by over half. A weak moment can be several times too large, and even a large one may not be real."], "caution": "Some of these results are doubtful; see the notes after them.", "values": {"magnetic_order": "ferromagnetic", "kind_of_order_is_decided_in_this_method": true, "net_moment_μB_per_formula_unit": 7.77, "magnetisation_T": 0.58, "site_moments_μB": {"Ti1": -0.33, "Ti2": -0.31, "Ti3": -0.4, "Cr": 2.74, "Co1": 1.39, "Co2": 1.35}, "spin_polarisation_at_fermi_level_percent": 63, "list_of_orders": [{"order": "parallel spins", "energy_meV_per_magnetic_atom": 0}, {"order": "spins opposed in none of the Co2–Cr pairs at 2.59 Å, none of the Co1–Cr pairs at 2.59 Å, all of the Co1–Co1 pairs at 2.89 Å and none of the Co2–Co2 pairs at 2.93 Å", "energy_meV_per_magnetic_atom": 35}, {"order": "spins opposed in none of the Co2–Cr pairs at 2.59 Å, none of the Co1–Cr pairs at 2.59 Å, none of the Co1–Co1 pairs at 2.89 Å and all of the Co2–Co2 pairs at 2.93 Å", "energy_meV_per_magnetic_atom": 37}, {"order": "spins opposed in all of the Co2–Cr pairs at 2.59 Å, none of the Co1–Cr pairs at 2.59 Å, none of the Co1–Co1 pairs at 2.89 Å and none of the Co2–Co2 pairs at 2.93 Å", "energy_meV_per_magnetic_atom": 165}, {"order": "Co opposed to Cr (spins opposed in all of the Co2–Cr pairs at 2.59 Å, all of the Co1–Cr pairs at 2.59 Å, none of the Co1–Co1 pairs at 2.89 Å and none of the Co2–Co2 pairs at 2.93 Å)", "energy_meV_per_magnetic_atom": 172}]}, "structure": {"cell": {"a": 4.198, "b": 12.582, "c": 5.938}, "sites": [["Ti", "2a", 0, 0, 0], ["Ti", "4i", 0, 0.3333, 0], ["Ti", "4j", 0, 0.339, 0.5], ["Cr", "2d", 0, 0, 0.5], ["Co", "4l", 0, 0.5, 0.2433], ["Co", "8n", 0, 0.1689, 0.25]], "relaxed_in": "r²SCAN", "starting_structure": "a calculated one from the Alexandria database"}, "ground_state": {"method": "r²SCAN", "program": "dft", "energy_above_hull_meV_per_atom": 0}, "notes_on_the_results": {"notes": ["By their coarse meshes of k-points, the list's energies can be several meV off.", "The opposed moments on Ti are too small to count in the order's name, and over 0.5 μB they would make it ferrimagnetic.", "This is the lowest state found from 20 collinear starts. The list's distances and energies, per Cr or Co atom, are from rougher runs with fewer k-points, on the structure relaxed from parallel spins. With the two compared states relaxed and with the full k-points, the best other state lies 30 meV per Cr or Co atom higher. The list leaves out further states, from +66 up."]}}